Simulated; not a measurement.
{"formula": "Sr2InSbS5", "space_group": "Cmc2_1", "property": "effective masses", "method": {"name": "r²SCAN+rVV10 without spin–orbit coupling or phonons, as the bare bands' conductivity masses, averaged over each edge's carriers at 300 K", "program": "The DFT code and BoltzTraP2 26.3.1", "known_error": "In our tests against HSE06 with spin–orbit coupling, r²SCAN's mean masses were 8% off for the electrons of 12 semiconductors and 13% off for the holes of nine, which were mostly too light."}, "notes": ["A carrier's mass is the harmonic mean over directions.", "The distance to the next band is the least at one k-point, among the states within 0.1 eV of the edge.", "Spin–orbit coupling on its heavy atoms can change the masses markedly.", "Coordinates of k are in the reciprocal axes of the conventional cell.", "The remaining notes are on the crystal's structure and ground state.", "The gap in r²SCAN+rVV10 is typically 20 to 30% too narrow, by our tests."], "caution": "Some of these results are doubtful; see the notes after them.", "values": {"electron_mass_mₑ": 0.5, "electron_masses_by_direction_mₑ": {"along a": 0.21, "along c": 1.2, "along b": 2.0}, "electron_density_of_states_mass_mₑ": 1.1, "effective_density_of_conduction_states_at_300_K_per_cm3": 3.1e+19, "conduction_bottom_at": "Γ", "distance_to_the_next_conduction_band_eV": 0.0, "hole_mass_mₑ": 0.65, "hole_masses_by_direction_mₑ": {"along a": 0.42, "along c": 0.62, "along b": 1.5}, "hole_density_of_states_mass_mₑ": 1.1, "effective_density_of_valence_states_at_300_K_per_cm3": 2.8e+19, "valence_top_at": "near k = (0.25, 1, 0)", "distance_to_the_next_valence_band_eV": 0.41}, "structure": {"cell": {"a": 4.04, "b": 17.689, "c": 12.366}, "sites": [["Sr", "4a", 0, 0.1104, 0], ["Sr", "4a", 0, 0.1297, 0.377], ["In", "4a", 0, 0.4433, 0.2373], ["Sb", "4a", 0, 0.2195, 0.6628], ["S", "4a", 0, 0.0429, 0.624], ["S", "4a", 0, 0.2806, 0.0179], ["S", "4a", 0, 0.3125, 0.323], ["S", "4a", 0, 0.3585, 0.6849], ["S", "4a", 0, 0.4942, 0.9111]], "relaxed_in": "r²SCAN+rVV10", "starting_structure": "a calculated one from the Alexandria database"}, "ground_state": {"method": "r²SCAN+rVV10", "program": "dft", "energy_above_hull_meV_per_atom": 14, "magnetic_order": "none"}, "notes_on_the_results": {"notes": ["HSE06 puts the conduction bottom near k = (0, 1, 0.22), so the electrons' masses may differ from these.", "With spin–orbit coupling the conduction bottom is at a point near k = (0, 0.92, 0.29), so the electrons' masses may differ from these."]}, "run_times": {"this_property": ["r²SCAN+rVV10 single point with band energies, 6 runs (18 atoms, 24 k-points): from 17 s (bands at 28 k-points) to 93 s (bands at 320 k-points) on 16 vCPUs (AMD EPYC), summing to 5.2 min.", "BoltzTraP2, band interpolation and Boltzmann transport (18 atoms, 5 bands, 655 irreducible k-points): 14 s on 4 vCPUs (AMD EPYC).", "Together these used 85 vCPU-minutes."]}}